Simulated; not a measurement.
{"formula": "RuPtZnAl", "space_group": "F-43m", "property": "Bader charges", "method": {"name": "r²SCAN, with Bader's analysis of the density", "program": "our DFT code", "known_error": "In our tests on over 100 crystals, our DFT code's and VASP's mean charges of an element differed by 0.01 e in the median, and by about 0.3 e at most, in perchlorates, where our DFT code's match a calculation with all the electrons."}, "notes": ["A Bader charge is not an oxidation state: in a salt it's usually smaller, and in an alloy it also counts how the atoms share the space.", "Our own script averages the atoms' charges, and gives any maximum of the density on a bond between two like atoms of a non-metal or metalloid to those atoms.", "Electrons between the atoms, as in an electride, count as an atom's unless the density has a maximum there.", "The values leave out spin–orbit coupling."], "structure": {"cell": {"a": 6.011}, "sites": [["Ru", "4a", 0, 0, 0], ["Pt", "4b", 0.5, 0.5, 0.5], ["Zn", "4c", 0.25, 0.25, 0.25], ["Al", "4d", 0.75, 0.75, 0.75]], "relaxed_in": "r²SCAN", "starting_structure": "a calculated one from the Alexandria database"}, "values": {"mean_charges_e": {"Ru": -0.96, "Pt": -1.7, "Zn": 0.55, "Al": 2.12}, "mean_basin_volumes_Å3": {"Ru": 18.2, "Pt": 21.2, "Zn": 9.9, "Al": 4.9}}, "ground_state": {"method": "r²SCAN", "program": "our DFT code", "energy_above_hull_meV_per_atom": 28, "magnetic_order": "none"}, "run_times": {"this_property": ["Our DFT code, r²SCAN single point with Bader charges (4 atoms, 16×16×16 k-mesh): 14 s on 4 vCPUs (AMD EPYC)."]}}